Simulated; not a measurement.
{"title": "Selective deposition: a molecule's loss from a full layer of PhCOOH [benzoic acid] on amorphous SiO₂ with 4.1 OH per nm², by heat", "notation": "A star marks what is bound to the surface. Where an atom or a bond is called the face's, it may be the layer's.", "scope": "Only a few sorts of loss were searched, and “the by-product” is whatever leaves the layer. The molecule's going back as it came isn't among them. A step that takes a proton of the face's was tried only for a molecule with one nearby. No other isomer of what leaves was searched.", "series": [{"series": "Selective deposition: a molecule's loss from a layer of PhCOOH [benzoic acid] on each surface, by heat", "what_changes": "the surface"}, {"series": "Selective deposition: a molecule's loss from a layer of each inhibitor on amorphous SiO₂ with 4.1 OH per nm², by heat", "what_changes": "the inhibitor"}], "method": {"slab": "The slab was cut from a glass that the learned potential PET-MAD-S 1.6 quenched from the melt, and that r²SCAN+rVV10 relaxed to zero stress. Its lower part is held, and the cut bonds there are capped with H or OH. That potential chose which silanols to condense, and annealed the top, and r²SCAN+rVV10 then chose among several forms. It carries a layer of C₇H₅O₂ from PhCOOH, held by O–Si bonds, in place of some of the face's OH (PhCOOH + OH* → C₇H₅O₂* + H₂O), with 5 in the cell, or 3.4 per nm². Learned potentials proposed that packing, and it's full by our own criterion. For each sort of loss up to three molecules were tried, from the half that the potential finds better held (or the nearest pairs, for a disulfide), and the easiest is given. A weaker one may go sooner, and the last ones later. For this record DFT relaxed all but the 34 held atoms of the slab's 161 (Si₂₉C₃₅H₃₂O₆₅), in a periodic cell of 12.05 by 12.04 Å at 91° (1.45 nm²) that is 30 Å high.", "dft": "Plane-wave PAW DFT, with a cutoff of 540 eV (around which the plane waves fade out), the Γ point alone, Gaussian smearing of 0.01 eV and a dipole correction. Each gas is one molecule in a box, at the same cutoff. Structures were converged on r²SCAN+rVV10's own forces, to 0.03 eV/Å unless a doubt says otherwise, by our optimiser, in which a learned potential only chooses the next point. Each energy is then a single point with a search for lower electronic states, magnetic ones included. The values in HSE06-D3(BJ), optB88-vdW, rev-vdW-DF2 and ωB97M-V are such single points on r²SCAN+rVV10's structures, and not those methods' own minima or saddles.", "search_for_reactions": "The sorts of reaction were chosen by rule, from the molecule's groups and the face's sites. Each was searched with the potential PET-MAD (PET-MAD-S 1.6, learned from r²SCAN without spin), with D3(BJ) added, from many conformers at a few sites of each kind, by climbing from half-made bonds and by driving them. DFT followed the likeliest paths of the likeliest sorts, going by their tops and by how firmly their products are held. A product is its own path's, and a lower one may lie at another site. A saddle has a negative curvature in DFT, and was followed down on both sides. No barrier was searched for between the layer and a path's own start. A lower path, or another reaction altogether, may exist.", "warnings": "The optimiser's points go through the program's interface for dynamics, which can warn of a trajectory's energy whenever the search jumps to an unrelated structure. A real change of electronic state at a given structure shows against its single point, and is then listed as a doubt.", "states": "All of these are r²SCAN+rVV10's, unless a key names another method. An atom's number is its place in the cell, and a bonded neighbour is any atom within about 1.3 times the sum of the covalent radii, which at a saddle can be a mere contact. Energies count from the surface before the step, with any arriving gas far away. An imaginary wavenumber is from DFT's curvature along a direction that the optimiser's model gave, so its size is a lower limit. A slab's gap and edges are those of the whole thin slab at its k-points, surface states and underside included, so they aren't the material's own. Where a molecule has no bound empty level, its LUMO is a state of its box. The dipole is the whole cell's, and is positive where its positive end is on top. Positions are those of the molecule and the atoms that hold it, with the vacuum along +z."}, "known_errors": ["This method's transition states missed our check against measurements: r²SCAN+rVV10 put 18 of 19, mostly of small molecules on silicon and metals, lower against the gas than experiments do, and was off by 0.38 eV on average (76% of their mean size, or 3.7 decades in a rate at 250 °C), and rev-vdW-DF2 by 0.30 eV (59%). A second check judged r²SCAN+rVV10's mean errors by pass marks that we fixed beforehand. Its measurements are mostly of small molecules, and its desorptions mostly of weakly bound ones, near 200 K. The 55 free-energy barriers to desorption from metals were 22% off, mostly too high, which passes, but is no better than guessing one value for all (rev-vdW-DF2 was 30% off, mostly too low, and misses). Without Au and Ag r²SCAN+rVV10's error is 32%, which would miss. The 31 on bare oxides and graphite were 18% off, which passes (rev-vdW-DF2 was 29% off, and misses). The 20 prefactors of desorption were 1.5 decades off, mostly too high, which only just passes, but is no better than guessing one value for all. The 16 free-energy barriers to a first reaction on metals were 26% off, mostly too low, which misses (rev-vdW-DF2 was 26% off, mostly too low, and misses). The 14 free-energy barriers to a layer's decomposition on metals were 51% off, mostly too high, which misses, and is no better than guessing one value for all (rev-vdW-DF2 was 50% off, and misses). The worst was four times too high, in a perfect layer that left its fragments no free site, and 3 more layers gave no value. The 10 chances that a precursor reacts at a collision were 4.2 decades off, too high in 8, which misses, and is no better than guessing one value for all (rev-vdW-DF2 was 4.0 decades off, too high in 8, and misses). About half of those references are our estimates from the dose that saturates a face, whereas the calculation is for its best site. The 12 chances that H₂ or CH₄ reacts at a collision with a metal were 1.6 decades off, too high in 12, which passes (rev-vdW-DF2 was 1.0 decades off, too high in 10, and passes). The 43 full layers' densities were 27% off, which misses. On metals the outcome was right for 42 of 43 molecules that react on heating, and 18 of 27 that leave whole, which misses. Another 5 of its slowest cases hadn't ended. No rate was checked for a precursor of Mo, Ru or Hf, on a native oxide, or for any precursor on a layer.", "Outside the rates, energies are electronic ones, extrapolated to no smearing, with no zero-point, thermal or entropy terms and no spin–orbit coupling. They hold for this slab and coverage, and the slab's size wasn't varied for this case.", "The layer is one small, perfect patch, and its neighbours' rearranging adds noise to every energy. A molecule beside a gap, a step or an earlier loss may go much sooner. One that has made further bonds to the face or to its neighbours, which this layer leaves out, may go much later.", "These are calculated steps on ideal slabs, and no forecast of whether or where a film grows, even where the methods agree. A rule that we built on such steps called 22 of 50 published cases of selective deposition rightly (44%), where always saying “no selectivity” gets 25.", "The SiO₂ slab isn't in its lowest form. The values here count from the slab as it was prepared, unless they say otherwise."], "doubts": ["This is one patch of 1.5 nm² of one glass, whose sites differ from each other and from other patches'. It has strained small rings, and hollows about 5 Å deep.", "Some of these results are doubtful; see the notes after them."], "reactions": [{"sort": "leaving with a proton of the face's", "equation": "C₇H₅O₂* + H* → PhCOOH", "reacting_bonds": {"where_the_path's_search_began": "with the proton of an OH bonded to one Si, for the second molecule that was tried", "bonds_to_form": ["H91–O122", "O90–Si74"], "bonds_to_break": ["O90–H91", "O120–Si74"]}, "outcome": "Two saddles were found on the path.", "doubts": ["Some of these results are doubtful; see the notes after them."], "values": [{"quantity": "energy of the highest saddle, from the surface before it", "eV": {"HSE06-D3(BJ)": 0.97, "optB88-vdW": 0.74, "rev-vdW-DF2": 0.75, "ωB97M-V": 0.82}}, {"quantity": "largest rise to a saddle on the path itself, between the two states that give it in r²SCAN+rVV10", "definition": "The energy of saddle 2 less that of the path's start. It's the path's largest rise from a minimum to a later saddle.", "eV": {"r²SCAN+rVV10": 0.98, "HSE06-D3(BJ)": 1.04, "optB88-vdW": 0.78, "rev-vdW-DF2": 0.81, "ωB97M-V": 0.91}, "agreement": "The slab's 5 methods with dispersion span 0.26 eV, or 27% of r²SCAN+rVV10's value."}, {"quantity": "reaction energy with all the products on the surface, from the surface before it"}, {"quantity": "reaction energy with the by-product in the gas, from the surface before it"}, {"quantity": "desorption energy of the by-product, which includes the surface's relaxation afterwards, with no barrier searched for"}], "notes": ["Where two minima follow each other on the path, the saddle between them wasn't located. They can differ in conformation or in bonding."], "states": [{"state": "the path's start", "is": "a minimum", "energy_eV": -0.08, "lengths_Å": {"H91–O122": 1.79, "O90–Si74": 2.91, "O90–H91": 0.98, "O120–Si74": 1.65}, "bonded_neighbours_Å": {"Si74": "O77 1.61, O63 1.62, O78 1.63, O120 1.65", "O90": "H91 0.98, Si72 1.61", "H91": "O90 0.98", "O120": "C121 1.34, Si74 1.65", "O122": "C121 1.22"}, "bader_charges_e": {"Si74": 3.35, "O90": -1.48, "H91": 0.65, "O120": -1.42, "O122": -1.23}, "gap_eV": {"r²SCAN+rVV10": 3.87, "HSE06-D3(BJ)": 4.63}, "dipole_e_Å": 0.79}, {"state": "saddle 1", "is": "a saddle", "energy_eV": 0.71, "lengths_Å": {"H91–O122": 0.98, "O90–Si74": 1.78, "O90–H91": 2.07, "O120–Si74": 1.82}, "angles_deg": {"O90–H91–O122": 123, "H91–O90–Si74": 85, "O120–Si74–O90": 84}, "imaginary_wavenumber_per_cm": 90, "bonded_neighbours_Å": {"Si74": "O63 1.65, O78 1.67, O77 1.71, O90 1.78, O120 1.82", "O90": "Si72 1.61, Si74 1.78", "H91": "O122 0.98", "O120": "C121 1.25, Si74 1.82", "O122": "H91 0.98, C121 1.31"}, "bader_charges_e": {"Si74": 3.36, "O90": -1.66, "H91": 0.65, "O120": -1.34, "O122": -1.19}, "gap_eV": {"r²SCAN+rVV10": 3.1, "HSE06-D3(BJ)": 3.85}, "dipole_e_Å": 1.17}, {"state": "intermediate 1", "is": "a minimum", "energy_eV": 0.62, "lengths_Å": {"H91–O122": 0.99, "O90–Si74": 1.75, "O90–H91": 2.85, "O120–Si74": 1.81}}, {"state": "intermediate 2", "is": "a minimum", "energy_eV": 0.48, "lengths_Å": {"H91–O122": 1.03, "O90–Si74": 1.83, "O90–H91": 1.5, "O120–Si74": 1.85}}, {"state": "saddle 2", "is": "a saddle", "lengths_Å": {"H91–O122": 0.97, "O90–Si74": 1.68, "O90–H91": 2.87, "O120–Si74": 2.54}, "angles_deg": {"O90–H91–O122": 88, "H91–O90–Si74": 100, "O120–Si74–O90": 77}, "imaginary_wavenumber_per_cm": 48, "bonded_neighbours_Å": {"Si74": "O63 1.63, O78 1.64, O77 1.67, O90 1.68", "O90": "Si72 1.63, Si74 1.68", "H91": "O122 0.97", "O120": "C121 1.22", "O122": "H91 0.97, C121 1.34"}, "bader_charges_e": {"Si74": 3.35, "O90": -1.67, "H91": 0.62, "O120": -1.25, "O122": -1.17}, "gap_eV": {"r²SCAN+rVV10": 3.77, "HSE06-D3(BJ)": 4.54}, "dipole_e_Å": 0.72}, {"state": "the path's end", "is": "a minimum", "lengths_Å": {"H91–O122": 0.97, "O90–Si74": 1.66, "O90–H91": 3.06, "O120–Si74": 2.92}, "bonded_neighbours_Å": {"Si74": "O63 1.62, O78 1.63, O77 1.66, O90 1.66", "O90": "Si72 1.64, Si74 1.66", "H91": "O122 0.97", "O120": "C121 1.22", "O122": "H91 0.97, C121 1.34"}, "bader_charges_e": {"Si74": 3.35, "O90": -1.67, "H91": 0.61, "O120": -1.24, "O122": -1.17}, "gap_eV": {"r²SCAN+rVV10": 3.78, "HSE06-D3(BJ)": 4.55}, "dipole_e_Å": 0.61}, {"state": "the surface after the step", "is": "a minimum", "lengths_Å": {"O90–Si74": 1.65}, "bonded_neighbours_Å": {"Si74": "O63 1.61, O78 1.63, O90 1.65, O77 1.66", "O90": "Si72 1.65, Si74 1.65"}, "bader_charges_e": {"Si74": 3.35, "O90": -1.67}, "gap_eV": {"r²SCAN+rVV10": 3.92, "HSE06-D3(BJ)": 4.72}, "band_edges_from_the_vacuum_eV": {"r²SCAN+rVV10": {"highest_filled": -6.03, "lowest_empty": -2.11}, "HSE06-D3(BJ)": {"highest_filled": -6.44, "lowest_empty": -1.72}}, "dipole_e_Å": 0.56}, {"state": "the leaving gas", "is": "a molecule of C₇H₆O₂", "lengths_Å": {"H91–O122": 0.97}, "bonded_neighbours_Å": {"H91": "O122 0.97", "O120": "C121 1.21", "O122": "H91 0.97, C121 1.36"}, "bader_charges_e": {"H91": 0.6, "O120": -1.22, "O122": -1.15}, "homo_lumo_gap_eV": {"r²SCAN+rVV10": 4.55, "HSE06-D3(BJ)": 5.33}}], "positions_Å": {"saddle 2": "O63 6.93 2.91 13.12; Si72 8.33 5.43 14.61; Si74 7.46 2.44 14.59; O77 6.18 1.45 14.99; O78 8.64 1.30 14.55; O90 8.29 3.84 14.98; H91 10.06 2.84 17.01; O120 7.86 2.20 17.09; C121 8.33 3.16 17.68; O122 9.64 3.46 17.63; C123 7.53 4.09 18.49; C124 8.01 5.35 18.87; C125 7.18 6.21 19.57; C126 5.89 5.82 19.91; C127 5.41 4.56 19.54; C128 6.23 3.71 18.81; H129 9.00 5.65 18.58; H130 7.53 7.20 19.83; H131 5.24 6.50 20.45; H132 4.40 4.27 19.78; H133 5.87 2.74 18.47", "the surface after the step": "O63 6.96 2.95 13.06; Si72 8.27 5.47 14.65; Si74 7.46 2.48 14.52; O77 6.20 1.50 14.97; O78 8.66 1.39 14.62; O90 8.12 3.89 15.08"}, "notes_on_the_results": {"doubts": ["Its top has no imaginary vibration among the atoms that were moved, so it's very flat, or needs more of the face to move."]}}], "other_sorts_that_were_searched": [{"sort": "loss of its tail with a proton of the face's", "equation": "C₇H₅O₂* + H* → C₆H₆ + CO₂*", "outcome": "The potential ranked it behind those above, so DFT didn't follow it."}], "notes_on_the_results": {"doubts": ["The step C₇H₅O₂* + H* → PhCOOH uses up a cell's 1 remaining acidic H, so by itself it can take at most 1 of its 5 molecules, and only thins the layer.", "The layer is crowded, in that its weakest molecule gains up to 0.5 eV less than a lone one in r²SCAN+rVV10. Any one molecule's loss can relieve that, so a fast loss may only thin the layer."]}, "run_times": ["r²SCAN+rVV10 relaxation, with the learned potential PET-MAD choosing the steps, 2 runs (146 to 161 atoms): 63 to 104 s each on 16 vCPUs (AMD EPYC, Intel Xeon).", "r²SCAN+rVV10 single point, with a search for lower electronic states, 8 runs (146 to 161 atoms): 125 to 301 s each on 16 vCPUs (AMD EPYC, Intel Xeon).", "search for the step's paths with the learned potential PET-MAD and D3(BJ), 2 runs (161 atoms): 5,523 to 7,051 s each on 32 vCPUs (AMD EPYC).", "r²SCAN+rVV10 search for saddles and their ends in the DFT code, with the learned potential PET-MAD choosing the steps (161 atoms): 1,006 s on 16 vCPUs (AMD EPYC).", "r²SCAN+rVV10 relaxation of a molecule in the DFT code, with the learned potential PET-MAD choosing the steps (15 atoms): 42 s on 8 vCPUs (AMD EPYC).", "r²SCAN+rVV10 single point of a molecule in the DFT code, with a search for lower electronic states (15 atoms): 59 s on 8 vCPUs (AMD EPYC).", "rev-vdW-DF2 single point of a molecule in the DFT code, with a search for lower electronic states (15 atoms): 32 s on 8 vCPUs (AMD EPYC).", "optB88-vdW single point of a molecule in the DFT code, with a search for lower electronic states (15 atoms): 34 s on 8 vCPUs (AMD EPYC).", "HSE06-D3(BJ) single point of a molecule in the DFT code, with a search for lower electronic states (15 atoms): 60 s on 16 vCPUs (Intel Xeon).", "ωB97M-V single point of a molecule in the DFT code, with a search for lower electronic states (15 atoms): 241 s on 16 vCPUs (Intel Xeon).", "rev-vdW-DF2 single point, with a search for lower electronic states (161 atoms): 50 s on 16 vCPUs (AMD EPYC).", "optB88-vdW single point, with a search for lower electronic states (161 atoms): 65 s on 16 vCPUs (AMD EPYC).", "HSE06-D3(BJ) single point, with a search for lower electronic states (161 atoms): 283 s on 16 vCPUs (AMD EPYC).", "ωB97M-V single point, with a search for lower electronic states (161 atoms): 2,405 s on 16 vCPUs (Intel Xeon).", "rev-vdW-DF2 single points on 5 structures in the DFT code, with a search for lower electronic states (161 atoms): 433 s on 16 vCPUs (AMD EPYC).", "optB88-vdW single points on 5 structures in the DFT code, with a search for lower electronic states (161 atoms): 246 s on 16 vCPUs (AMD EPYC).", "HSE06-D3(BJ) single points on 5 structures in the DFT code, with a search for lower electronic states (161 atoms): 2,292 s on 16 vCPUs (Intel Xeon).", "ωB97M-V single points on 5 structures in the DFT code, with a search for lower electronic states (161 atoms): 14,152 s on 16 vCPUs (Intel Xeon).", "r²SCAN+rVV10 force constants by finite differences in the DFT code, 7 runs (146 to 161 atoms): 143 to 1,703 s each on 16 vCPUs (AMD EPYC, Intel Xeon).", "r²SCAN+rVV10 force constants by finite differences in the DFT code (15 atoms): 1,090 s on 8 vCPUs (Intel Xeon)."]}